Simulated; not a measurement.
{"formula": "C9H10EuNO12", "space_group": "P-1", "property": "effective masses", "method": {"name": "r²SCAN+rVV10 without spin–orbit coupling or phonons, as the bare bands' conductivity masses, averaged over each edge's carriers at 300 K", "program": "The DFT code and BoltzTraP2 26.3.1"}, "notes": ["A carrier's mass is the harmonic mean over directions.", "The distance to the next band is the least at one k-point, among the states within 0.1 eV of the edge.", "A density-of-states mass is that of one band with both spins which would hold as many carriers.", "Spin–orbit coupling on its heavy atoms can change the masses markedly.", "The moments are held in their order, which a real crystal may have lost at 300 K. Another order, even of nearly the same energy, can halve or double a heavy mass.", "Values are capped at 50 mₑ. A heavier mass is only rough, and the interpolation's noise can make it far too light.", "Coordinates of k are in the reciprocal axes of the conventional cell.", "The remaining notes are on the crystal's structure and ground state.", "r²SCAN puts Eu's filled 4f levels too high, which narrows the gap of a compound of divalent Eu or closes it, and its volume can be 5% too small. It also binds trivalent Eu too weakly, by about 0.6 eV for each Eu atom beyond its usual error, in our test against measurement.", "Beside the open 4f shell of trivalent Ce, Eu or Yb, the gap in r²SCAN+rVV10 usually opens at the 4f levels, and was 4 to 8 times too narrow in our tests on five oxides.", "r²SCAN+rVV10 can choose the wrong magnetic order, or give one to a crystal that really has none."], "caution": "Some of these results are doubtful; see the notes after them.", "structure": {"cell": {"a": 8.688, "b": 9.438, "c": 8.945, "alpha": 75.24, "beta": 86.19, "gamma": 66.82}, "sites": [["N", "2i", 0.0491, 0.2379, 0.4469], ["H", "2i", 0.2107, 0.95, 0.924], ["H", "2i", 0.2131, 0.6489, -0.0018], ["H", "2i", 0.2417, 1.0055, 0.0653], ["H", "2i", 0.3618, 0.608, 0.8229], ["H", "2i", 0.3666, 0.6924, 0.3479], ["H", "2i", 0.3063, 0.2621, -0.0659], ["H", "2i", 0.3346, 0.4555, 0.9327], ["H", "2i", 0.4097, 0.0295, 0.849], ["H", "2i", 0.4375, 0.1337, 0.6879], ["H", "2i", 0.5057, 0.8112, 1.004], ["Eu", "2i", 0.3224, 0.1864, 0.3115], ["C", "2i", -0.0117, 0.1187, 0.2652], ["C", "2i", 0.0227, 0.2976, 0.5701], ["C", "2i", 0.0651, 0.8015, 0.6035], ["C", "2i", 0.1275, 0.6723, 0.354], ["C", "2i", 0.1587, 0.6065, 0.2145], ["C", "2i", 0.1744, 0.3055, 0.6335], ["C", "2i", 0.2181, 0.7784, 0.5328], ["C", "2i", 0.2494, 0.7111, 0.4067], ["C", "2i", 0.35, 0.8209, 0.5878], ["O", "2i", 0.1017, 0.9408, 0.7728], ["O", "2i", 0.1694, 0.3265, 0.7649], ["O", "2i", 0.1666, 0.7073, 0.0904], ["O", "2i", 0.128, 0.1161, 0.2079], ["O", "2i", 0.186, 0.4658, 0.2234], ["O", "2i", 0.2978, 0.9584, 0.981], ["O", "2i", 0.2819, 0.5704, 0.886], ["O", "2i", 0.3022, 0.2765, 0.5485], ["O", "2i", 0.3695, 0.9448, 0.5156], ["O", "2i", 0.4485, 0.7216, 0.6986], ["O", "2i", 0.3793, 0.2562, 0.0168], ["O", "2i", 0.4954, 0.0408, 0.7732]], "relaxed_in": "r²SCAN+rVV10", "starting_structure": "a measured one from the Crystallography Open Database"}, "values": {"electron_mass_mₑ": "over 50", "electron_masses_by_direction_mₑ": {"at 15° from [110]": "over 50", "at 13° from c": "over 50", "at 25° from the normal to the bc plane": "over 50"}, "electron_mass_within_layers_mₑ": "over 50", "electron_density_of_states_mass_mₑ": 17, "effective_density_of_conduction_states_at_300_K_per_cm3": 1.8e+21, "conduction_bottom_at": "Γ", "distance_to_the_next_conduction_band_of_its_spin_eV": 0.0, "distance_to_the_conduction_bottom_of_the_other_spin_eV": 2.88, "hole_mass_mₑ": 24, "hole_masses_by_direction_mₑ": {"at 8° from c": 14, "at 17° from [1−10]": 25, "at 16° from [11−1]": "over 50"}, "hole_mass_within_layers_mₑ": 32, "hole_density_of_states_mass_mₑ": 12, "effective_density_of_valence_states_at_300_K_per_cm3": 1e+21, "valence_top_at": "zone-boundary point k = (0, 0, 0.5)", "distance_to_the_next_valence_band_of_its_spin_eV": 0.0, "distance_to_the_valence_top_of_the_other_spin_eV": 0.08}, "ground_state": {"method": "r²SCAN+rVV10", "program": "dft", "energy_above_hull_meV_per_atom": 112, "magnetic_order": "ferromagnetic", "kind_of_order_is_decided_in_this_method": false}, "notes_on_the_results": {"notes": ["The conduction band comes within 0.02 eV of its bottom at the zone-boundary point k = (0, 0, 0.5) too.", "Electrons, whose edge lies at Γ: 280 mₑ at 15° from [110], 430 at 13° from c and 570 at 25° from the normal to the bc plane, with a harmonic mean of 390. Within the layers the mass runs from 290 mₑ at 11° from [110] to 540 at 16° from [1−10], with a harmonic mean of 380. Their band comes within 0.02 eV of that edge at the zone-boundary point k = (0, 0, 0.5), where the gap counts as direct. Their density-of-states mass, that of one band with both spins which would hold as many carriers as all their valleys do, is 17.4 mₑ. At the edge's own wavevector, the next band of its spin lies 0.02 eV higher. Among the states within 0.1 eV of the edge, that vertical distance falls to zero. The other spin's edge lies about 2.88 eV higher.", "Holes, whose edge lies at the zone-boundary point k = (0, 0, 0.5): 14.1 mₑ at 8° from c, 25.0 at 17° from [1−10] and 73 at 16° from [11−1], with a harmonic mean of 24.1. Within the layers the mass runs from 24.1 mₑ at 3° from [1−10] to 50.0 at 2° from [110], with a harmonic mean of 32.5. Their density-of-states mass, that of one band with both spins which would hold as many carriers as all their valleys do, is 11.6 mₑ. At the edge's own wavevector, the next band of its spin lies 0.01 eV lower. Among the states within 0.1 eV of the edge, that vertical distance falls to zero. The other spin's edge lies about 0.08 eV lower.", "The gap of these bands, 0.59 eV, is well under HSE06's, 2.94, so their edges may be other states than the real ones, or have other shapes.", "The remaining notes are on the crystal's structure and ground state.", "The crystal's relaxation moved far from the starting structure.", "Its Eu has a moment of about 6 μB, which marks it as trivalent, or nearly so. The real trivalent ion has no moment in its ground state, since its orbital moment, which is left out here, cancels its spin. r²SCAN+rVV10 also puts its one empty majority-spin 4f level at or just above the Fermi level, which closes any real gap or makes it far too narrow.", "The magnetic order is undecided, since the lowest states are too close to rank with confidence."], "on_the_method": {"known_error": "We have no test on magnets or on bands as narrow as its electrons' and holes', whose masses depend strongly on the functional, and whose real carriers often hop as small polarons."}}, "run_times": {"this_property": ["r²SCAN+rVV10 single point with band energies, 6 runs (66 atoms, 80 k-points, spin-polarised): from 85 s (bands at 42 k-points) to 3.6 min (bands at 160 k-points) on 16 vCPUs (AMD EPYC), summing to 17 min.", "BoltzTraP2, band interpolation and Boltzmann transport (66 atoms, 20 bands, 274 irreducible k-points): 6 s on 4 vCPUs (Intel Xeon).", "Together these used 4.5 vCPU-hours."]}}